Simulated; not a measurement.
{"formula": "NaRhTeO6", "space_group": "P-31c", "property": "relaxed structure and formation energy", "method": {"name": "r²SCAN", "program": "dft", "known_error": "On oxides and halides in our tests, it missed measured formation enthalpies by 0.07 eV per atom and volumes by 1% on average. Its competing phases and elements may have used any of our builds. Put on one zero, their energies agreed within 0.13 meV per atom in nine of ten, but about one magnetic run in fifty ended in another state."}, "notes": ["A learned potential took the relaxation's first steps, and DFT finished it. No distortion of lower symmetry was looked for, except any that an order of spins or orbitals brings, so the crystal may be unstable against one.", "The values with spin–orbit coupling rest on a further run, with no atom moved and the spins started along c. All the others leave it out.", "The hull is built from a list of measured and predicted phases of these elements, in the same method. Most of those were relaxed by a learned potential and then loosely by DFT, which in a few left the potential's cell as it was.", "In our tests the cohesive energies of 22 transition metals missed by 0.4 eV per atom on average, and a compound carries its elements' errors in proportion.", "The formation energy is relative to bcc Na, fcc Rh, trigonal Te and O₂ molecules.", "Our list of phases has no other structure of this formula, so none was compared.", "Without a U, r²SCAN can turn an insulating oxide or halide with moments into a metal.", "The magnetic orders were compared without spin–orbit coupling, which is strong on Rh, and can change which is lowest.", "r²SCAN can give a metal moments that are too large, or that the real one lacks, and can choose the wrong order."], "caution": "Some of these results are doubtful; see the notes after them.", "structure": {"cell": {"a": 5.159, "c": 10.184}, "sites": [["Na", "2b", 0, 0, 0], ["Rh", "2c", "1/3", "2/3", 0.25], ["Te", "2d", "2/3", "1/3", 0.25], ["O", "12i", 0.0019, 0.3736, 0.6447]], "relaxed_in": "r²SCAN", "before_relaxation": {"source": "a calculated one from the Alexandria database", "space_group": "P-31c", "cell": {"a": 5.236, "c": 10.465}, "sites": [["Na", "2b", 0, 0, 0], ["Rh", "2c", "1/3", "2/3", 0.25], ["Te", "2d", "2/3", "1/3", 0.25], ["O", "12i", 0.0021, 0.3711, 0.6464]]}}, "values": {"formation_energy_eV_per_atom": -1.085, "energy_above_hull_meV_per_atom": 80, "cohesive_energy_eV_per_atom": 3.95, "band_gap_eV": 0.0, "states_at_fermi_level_per_eV_per_atom": 0.18, "unenhanced_sommerfeld_coefficient_mJ_per_K2_per_mol_of_atoms": 0.42, "density_g_per_cm3": 4.95, "volume_Å3_per_atom": 13.04, "magnetic_order": "ferromagnetic", "kind_of_order_is_decided_in_this_method": false, "net_moment_μB_per_formula_unit": 2.0, "formation_energy_with_spin_orbit_eV_per_atom": -1.078, "band_gap_with_spin_orbit_eV": 0.0, "states_at_fermi_level_with_spin_orbit_per_eV_per_atom": 0.2, "dimensions_of_bonding": 3, "is_polar": false, "nearest_neighbours_Å": {"Te–O": 1.94, "Rh–O": 1.96, "Na–O": 2.42}, "neighbours": {"Na": "6 O at 2.42 Å [NaO₆ octahedron, angles 87 to 93°]", "Rh": "6 O at 1.96 Å [RhO₆ octahedron, angles 80 to 95°]", "Te": "6 O at 1.94 Å [TeO₆ octahedron, angles 81 to 95°]", "O": "1 Te at 1.94 Å, 1 Rh at 1.96 Å (Te–O–Rh 100°) and 1 Na at 2.42 Å"}, "shortest_distances_of_other_pairs_Å": {"Na–Rh": 3.92}, "lowest_mixture_of_other_formulas": [{"formula": "Na2Te2O7", "space_group": "Imma", "share_of_atoms": 0.611, "formation_energy_eV_per_atom": -1.382, "structure_is_from": "the Materials Project"}, {"formula": "RhO2", "space_group": "P4_2/mnm", "share_of_atoms": 0.333, "formation_energy_eV_per_atom": -0.956, "structure_is_from": "the Materials Project"}, {"formula": "O2", "space_group": "C2/m", "share_of_atoms": 0.056, "formation_energy_eV_per_atom": -0.028, "structure_is_from": "the Materials Project"}], "energy_above_that_mixture_meV_per_atom": 80}, "notes_on_the_results": {"notes": ["The states at the Fermi level are averaged over about 0.1 eV. Its bands overlap so little that this average may be what gives it most of them, so they and the Sommerfeld coefficient are only rough.", "Through its 6 O, Na shares corners with 6 Rh and 6 Te. Through its 6 O, Rh shares edges with 3 Te, and corners with 6 Na. Through its 6 O, Te shares edges with 3 Rh, and corners with 6 Na.", "The magnetic order is undecided, since the lowest states are too close to rank with confidence.", "The Rh ions lie on a symmetry axis and, by a rough count from the net moment, may have their d level partly filled. Uniform strains that split it led to no clearly lower state, but no run started from a Jahn–Teller distortion that alternates from ion to ion. So r²SCAN could have missed a gap that needs such a distortion, or an order of the orbitals or charges.", "Any gap is under 0.05 eV, as the valence and conduction bands touch or nearly do.", "With spin–orbit coupling it has no gap, as the valence and conduction bands, of both spins together, touch. Without it there is none, as they touch."]}, "run_times": {"relaxation_and_ground_state": ["The learned potential PET-MAD, first guess at the structure, which DFT may not use (18 atoms): 23 s on 4 vCPUs (AMD EPYC).", "r²SCAN single point, 3 runs (18 atoms): from 15 s (150 k-points, light settings) to 19 s (108 k-points, spin-polarised, light settings) on 4 vCPUs (Intel Xeon), summing to 51 s.", "r²SCAN single point, 12 runs (spin-polarised): from 4 s (18 atoms, 150 k-points, light settings) to 89 s (36 atoms, 250 k-points) on 16 vCPUs, summing to 3.8 min.", "r²SCAN relaxation, 4 runs (spin-polarised): from 17 s (36 atoms, 54 k-points, 6 steps) to 45 s (18 atoms, 360 k-points, 2 steps) on 16 vCPUs, summing to 1.7 min.", "r²SCAN single point with band energies, 4 runs (18 atoms, 500 k-points, spin-polarised): from 10 s (bands at 45 k-points) to 53 s (bands at 398 k-points) on 16 vCPUs, summing to 1.7 min.", "r²SCAN single point with density of states (18 atoms, 108 k-points, 864-point k-mesh for the density of states, spin-polarised): 22 s on 16 vCPUs (Intel Xeon).", "r²SCAN+SOC single point with density of states (18 atoms, 108 k-points, 864-point k-mesh for the density of states): 38 s on 16 vCPUs (Intel Xeon).", "r²SCAN+SOC single point with band energies (18 atoms, 108 k-points, bands at 20 k-points): 34 s on 16 vCPUs (Intel Xeon).", "Together these used 2.4 vCPU-hours."]}}